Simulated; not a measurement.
{"formula": "Ce2SeCl2", "space_group": "R-3m", "property": "magnetic ground state among collinear orders", "method": {"name": "r²SCAN+rVV10", "program": "dft", "known_error": "On compounds of Ce, Yb and the actinides in our tests, it told rightly whether a magnet has a net moment or is an antiferromagnet in 29 of 41, and gave moments to 30 of 43 that have no magnetic order. Its competing phases and elements may have used any of our builds. Put on one zero, their energies agreed within 0.13 meV per atom in nine of ten, but about one magnetic run in fifty ended in another state."}, "notes": ["The moments are spins alone, and a site's is that within a sphere whose radius is about 0.4 of its atom's shortest bond.", "r²SCAN leaves the 4f electron of trivalent Ce at the Fermi level, which can make an insulator a metal. A partly filled 4f shell has several states in r²SCAN, and a calculation can end in one that is up to 0.1 eV per atom above the lowest.", "Without a U, r²SCAN+rVV10 can turn an insulating oxide or halide with moments into a metal.", "r²SCAN+rVV10 can give a metal moments that are too large, or that the real one lacks, and can choose the wrong order.", "The moment on Ce is the spin alone, without the orbital moment, which opposes the spin and is usually larger."], "caution": "Some of these results are doubtful; see the notes after them.", "structure": {"cell": {"a": 4.169, "c": 28.163}, "sites": [["Ce", "6c", 0, 0, 0.3933], ["Se", "3a", 0, 0, 0], ["Cl", "6c", 0, 0, 0.2154]], "relaxed_in": "r²SCAN+rVV10", "starting_structure": "a calculated one, made by putting other elements into a structure from the Materials Project or the Crystallography Open Database and relaxing it with the learned potential PET-OMat"}, "values": {"magnetic_order": "antiferromagnetic", "kind_of_order_is_decided_in_this_method": true, "net_moment_μB_per_formula_unit": 0.0, "site_moments_μB": {"Ce": [1.09, -1.09]}, "list_of_orders_from_another_structure_or_filling": [{"order": "spins opposed in 2/3 of the Ce–Ce pairs at 4.13 Å, half at 4.19 Å, half at 5.88 Å and all at 6.07 Å", "energy_meV_per_magnetic_atom": -8.1}, {"order": "spins opposed in none of the Ce–Ce pairs at 4.13 Å, none at 4.19 Å, none at 5.88 Å and all at 6.07 Å", "energy_meV_per_magnetic_atom": 0.0}, {"order": "parallel spins", "energy_meV_per_magnetic_atom": 0}, {"order": "spins opposed in 2/3 of the Ce–Ce pairs at 4.13 Å, 2/3 at 4.19 Å, none at 5.88 Å and all at 6.07 Å", "energy_meV_per_magnetic_atom": 11.8}, {"order": "spins opposed in 2/3 of the Ce–Ce pairs at 4.13 Å, 1/3 at 4.19 Å, all at 5.88 Å and none at 6.07 Å", "energy_meV_per_magnetic_atom": 12.9}, {"order": "the ground state's order (spins opposed in none of the Ce–Ce pairs at 4.13 Å, all at 4.19 Å, all at 5.88 Å and all at 6.07 Å)", "energy_meV_per_magnetic_atom": 77}]}, "ground_state": {"method": "r²SCAN+rVV10", "program": "dft", "energy_above_hull_meV_per_atom": 28}, "notes_on_the_results": {"notes": ["By their coarse meshes of k-points, the list's energies can be several meV off.", "The runs in the list of orders had another structure, spin state or filling of the orbitals than the ground state, so their energies don't measure the coupling of its spins.", "Spins are opposed in all of the Ce–Ce pairs at 4.15 Å and in none at 4.17 Å. The spins form alternating (001) layers, 3.4 to 6.0 Å apart. The pairs that Se bridges at over 140° are Ce–Se–Ce at 5.88 Å (180°), all opposed.", "This is the lowest state found from 19 collinear starts. The list's distances and energies, per Ce, are from rougher runs with fewer k-points, on the structure to which parallel spins first relaxed. With the two compared states relaxed and with the full k-points, this state lies 5.2 meV per Ce below parallel spins. The list leaves out further states, from +11.8 up.", "This order ends lower than in the list, after a relaxation that strains the crystal by up to 1.4%.", "Parallel spins gain 102 meV per Ce on leaving the crystal's symmetry, under which the electrons share a degenerate level's orbitals equally. That comes from filling some of those orbitals rather than others, together with the distortion, and mostly from the filling if the atoms hardly move. The comparison of the orders allows for it.", "Spin–orbit coupling, which the search of orders leaves out, splits an f shell's levels by itself, so the real crystal may gain nothing by distorting."]}}